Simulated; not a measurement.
{"formula": "Y3In3ZrTe8", "space_group": "R-3m", "property": "lattice thermal conductivity", "of": {"temperature_K": 600}, "method": {"name": "the phonons' Boltzmann equation with three-phonon, four-phonon and isotope scattering but none by electrons, and wave-like tunnelling between branches, on forces from r²SCAN+rVV10", "program": "The DFT code, phono3py 4.13 and FourPhonon 1.3, with our own scripts for the force constants", "known_error": "In our tests near 300 K, some in PBEsol, crystals that were too anharmonic for this method or had imaginary modes came out at 0.3 to 4 times the measured value."}, "notes": ["The crystal is taken as perfectly ordered, and any mixing of its elements on one kind of site, as in a solid solution, would usually lower the conductivity, and greatly if their masses differ widely.", "An element's sites are numbered in the order in which the structure lists them.", "The supercells' electrons are smeared by 0.2 eV, which weakens any anomaly that comes from the Fermi surface.", "Wavevectors q are in the reciprocal axes of the conventional cell.", "The values leave out spin–orbit coupling."], "caution": "Some of these results are doubtful; see the notes after them.", "structure": {"cell": {"a": 8.588, "c": 23.885}, "sites": [["Y", "9d", 0.5, 0, 0.5], ["In", "9e", 0.5, 0, 0], ["Zr", "3b", 0, 0, 0.5], ["Te", "6c", 0, 0, 0.2418], ["Te", "18h", 0.1601, 0.8399, 0.5732]], "relaxed_in": "r²SCAN+rVV10", "starting_structure": "a calculated one from the Alexandria database"}, "values": {"conductivity_W_per_m_K": null}, "ground_state": {"method": "r²SCAN+rVV10", "program": "dft", "energy_above_hull_meV_per_atom": 32, "magnetic_order": "none"}, "notes_on_the_results": {"notes": ["The conductivity isn't settled, since in displacements as large as thermal motion's at 600 K the cubic forces are 31.2% of the harmonic ones, and we trust force constants of the lattice at rest only up to 30%. Its phonons' widths are on average 6.4% of their frequencies. The fitted force constants give no imaginary phonon.", "The solution itself came to 0.61 W/(m K), as a mean over directions. That and the figures below may be far off, and count as no values. In our tests, crystals that were too anharmonic mostly came out at 0.4 to 0.9 times their measured conductivities, but CuI at 4 times. The force constants were fitted to the forces in 84 randomly displaced supercells, without the long-range forces of Born charges, which need a gap.", "By direction, the solution came to 0.69 W/(m K) in the plane of a and b, and 0.43 along c.", "In r²SCAN+rVV10 the crystal has no gap, or one of under 0.1 eV. Heat that electrons carry, which is most of a good metal's, is left out, and so is their scattering of phonons. In our test, InAs, InSb and black phosphorus, whose calculated gaps are under 0.1 eV, came within 13% of their measured conductivities. Cu, TiC and θ-TaN came within 15% of the lattice's part in published calculations that have that scattering, but W was 4 times as high. Al was about 2 to 3.5 times as high as published even without it. TiN, HfN, TaC and NbC, which were checked for their high values, were 4 to 9 times as high as published lattice parts.", "The heat capacity is 1.21 MJ/(m³ K). In displacements as large as classical thermal motion's, the cubic forces are 31% of the harmonic ones. The strongest bonds set that figure, which says little of a loosely held atom. Over all the modes, most of which carry little heat, the phonons' widths are on average 6.4% of their frequencies, and would be 4.1% without four-phonon scattering. Four-phonon collisions make 18% of the scattering of those that carry the heat.", "Half of the heat is carried by phonons below 32 cm⁻¹, and nine tenths below 134, in a spectrum that reaches 200. Half is carried by free paths of over 7.1 nm, in modes that hold 1.5% of the heat capacity. Half is carried by phonons that are faster than 1.5 km/s, and half by those that live longer than 3.7 ps. These medians follow whichever modes still carry the heat, so more scattering can raise them.", "By frequency, in steps of 20 cm⁻¹ from zero, the shares of the heat are 21, 46, 13, 5, 3, 1, 2 and 7%, with 3% above 160. By branch, counted from the lowest at each wavevector, the first 6 carry 27, 23, 19, 4, 3 and 1%, and the other 39 together 23%.", "These are the 8 modes with the largest shares of the heat on this mesh of 441 wavevectors, each with its number of equivalent wavevectors, its frequency, speed and lifetime, and their joint share: branch 1 at q = (0, 1/7, 1/3), ×6, 12 cm⁻¹, 1.5 km/s, 56 ps, 5.3%; branch 3 at q = (1/7, 0, 0), ×6, 21 cm⁻¹, 3.4 km/s, 7.7 ps, 4.4%; branch 2 at q = (1/7, 0, 0), ×6, 13 cm⁻¹, 2.2 km/s, 15 ps, 3.5%; branch 3 at q = (1/7, 0, 1/3), ×6, 23 cm⁻¹, 2.8 km/s, 6.7 ps, 2.1%; branch 2 at q = (0, 1/7, 1/3), ×6, 13 cm⁻¹, 1.4 km/s, 24 ps, 2.0%; branch 1 at q = (1/7, 0, 0), ×6, 13 cm⁻¹, 2.2 km/s, 8.1 ps, 1.9%; branch 2 at q = (1/7, 1/7, 1/3), ×12, 25 cm⁻¹, 2.4 km/s, 5.0 ps, 1.9%; branch 1 at q = (1/7, 0, 1/3), ×6, 15 cm⁻¹, 2.2 km/s, 8.3 ps, 1.6%. The modes nearest Γ also stand for the longer waves that the mesh misses, so their shares, and those of the lowest frequencies, depend on the mesh. The four-phonon rates are sampled at random, so the lifetime and share of a mode that is scattered mostly that way can be far off.", "It would be 20% higher without four-phonon scattering, the same with one isotope of each element, and the same by relaxation times, which treat every collision as resisting the flow. Tunnelling between modes gives 28% of it, or 0.17 W/(m K), which is left out of the shares of the heat above. Our own correction for the longest sound waves, which phono3py's mesh samples poorly, gives 8% of the conductivity. In grains of 100 nm, whose walls scatter every phonon, it is 0.55 W/(m K), or 90% as much. That includes 0.17 W/(m K) of tunnelling, which was calculated again with the walls' scattering added to the modes' widths. Of the heat in those grains, tunnelling aside, half is carried below 35 cm⁻¹ and nine tenths below 141, and the lowest three branches carry 65%. With tunnelling, the conductivity within such a grain is 0.63 W/(m K) along a, 0.63 along b and 0.39 along c. Tunnelling isn't calculated again for the mean values without four-phonon scattering and with one isotope of each element, but is held at 0.17 W/(m K).", "By the fitted force constants, the lowest optical mode at Γ is 37 cm⁻¹, moving the atoms mostly perpendicular to c, with 75% of its kinetic energy on In and 20% on Te (20% on Te2); and the lowest mode of the waves that double the cell, at q = (0, 1/2, 1), is 22 cm⁻¹, with 52% of its kinetic energy on Te (35% on Te2 and 17% on Te1), 31% on In and 17% on Y. Under 40 cm⁻¹ the fit can be off by tens of cm⁻¹, and can hide a weak instability. A mode can be low because its atoms are heavy, so these shares needn't show which atom is held most loosely.", "At 600 K its phonons are strongly damped. Heat then also shifts their frequencies, which is left out, and can change the value by a third or more.", "A separate calculation of its harmonic spectrum, by frozen waves, found no imaginary mode at its own wavevectors.", "The remaining notes are on the crystal's structure and ground state.", "The ground state's bands, in r²SCAN+rVV10, touch or overlap only slightly, and that functional can close a real gap."]}, "run_times": {"this_property": ["Drawing of randomly displaced supercells: 2 s on 4 vCPUs (AMD EPYC).", "r²SCAN+rVV10 single point, 88 runs: from 19 s (45 atoms, 18 k-points) to 99 s (75 atoms, 16 k-points) on 16 vCPUs (AMD EPYC), summing to 72 min.", "phono3py and FourPhonon, phonon Boltzmann transport with three-phonon scattering and randomly sampled four-phonon processes, after a fit of force constants to given forces (15 atoms, 441 three-phonon q-points): 3.1 min on 16 vCPUs (AMD EPYC).", "Together these used 20 vCPU-hours."]}}